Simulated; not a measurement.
{"formula": "Mn2N", "space_group": "Cmcm", "property": "magnetic ground state among collinear orders", "method": {"name": "r²SCAN", "program": "dft", "known_error": "On metals of V to Ni other than oxides and halides in our tests, it told rightly whether a magnet has a net moment or is an antiferromagnet in 82 of 96, made strong magnets' net moments 14% too large on average, and gave moments to 13 of 22 that have no magnetic order. Its competing phases and elements may have used any of our builds. Put on one zero, their energies agreed within 0.13 meV per atom in nine of ten, but about one magnetic run in fifty ended in another state."}, "notes": ["The moments are spins alone, and a site's is that within a sphere whose radius is about 0.4 of its atom's shortest bond.", "Plain r²SCAN's moments in the antiferromagnetic metals that we tested were about right where the measured ones are large, but 1 to 2 μB too high where those are about 2 μB or less. Plain r²SCAN also gives moments, small or large, to many metals that have no magnetic order.", "r²SCAN's large moments on Mn made several metals' volumes over 5% too large in our tests."], "caution": "Some of these results are doubtful; see the notes after them.", "values": {"magnetic_order": "antiferromagnetic", "kind_of_order_is_decided_in_this_method": true, "net_moment_μB_per_formula_unit": 0.0, "site_moments_μB": {"Mn": [3.22, -3.22]}, "list_of_orders": [{"order": "the ground state's order (spins opposed in all of the Mn–Mn pairs at 2.49 Å, all at 2.70 Å, all of the bridged Mn–Mn pairs at 2.82 Å, none of the Mn–Mn pairs at 3.76 Å and all at 3.88 Å)", "energy_meV_per_magnetic_atom": -345}, {"order": "spins opposed in none of the Mn–Mn pairs at 2.49 Å, all at 2.70 Å, all of the bridged Mn–Mn pairs at 2.82 Å, all of the Mn–Mn pairs at 3.76 Å and none at 3.88 Å", "energy_meV_per_magnetic_atom": -222}, {"order": "spins opposed in all of the Mn–Mn pairs at 2.49 Å, none at 2.70 Å, all of the bridged Mn–Mn pairs at 2.82 Å, none of the Mn–Mn pairs at 3.76 Å and all at 3.88 Å", "energy_meV_per_magnetic_atom": -146}, {"order": "parallel spins", "energy_meV_per_magnetic_atom": 0}]}, "structure": {"cell": {"a": 2.973, "b": 4.792, "c": 9.333}, "sites": [["Mn", "8f", 0, 0.1882, 0.1165], ["N", "4c", 0, 0.5188, 0.25]], "relaxed_in": "r²SCAN", "starting_structure": "a calculated one from the Alexandria database"}, "ground_state": {"method": "r²SCAN", "program": "dft", "energy_above_hull_meV_per_atom": 61}, "notes_on_the_results": {"notes": ["By their coarse meshes of k-points, the list's energies can be several meV off. The list's structure is the one to which the ground state's order relaxed, which favours that order. Once they have relaxed too, others can lie far closer to it.", "The crystal's relaxation began in space group P6_3/mmc with 6 atoms in the primitive cell, and didn't keep that symmetry.", "Another structure of this formula, one built by analogy in space group P4_2/mnm, lies 56 meV per atom below the crystal.", "Another structure of this formula, one from the Materials Project in space group Pbcn, lies 24 meV per atom below the crystal.", "Spins are opposed in all of the Mn–Mn pairs at 2.49 Å and in all at 2.70 Å.", "This is the lowest state found from 38 collinear starts. The list's distances and energies, per Mn, are from rougher runs with fewer k-points, on one structure close to the final one. With the two compared states relaxed and with the full k-points, this state lies 238 meV per Mn below parallel spins. The list leaves out further states.", "The ground state's bands, in r²SCAN, touch or overlap only slightly, and that functional can close a real gap."]}}